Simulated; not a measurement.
{"formula": "Hg2Zn2OF6", "space_group": "Fd-3m", "property": "infrared spectrum", "method": {"name": "r²SCAN, from the harmonic vibrations at Γ and the Born charges", "program": "dft", "known_error": "In our tests of r²SCAN on 200 measured infrared and Raman lines of 41 crystals, half of the frequencies were within 1.6% and nine in ten within 7%, soft ones worst, but no intensity was compared with a measurement."}, "notes": ["By symmetry, the optical modes are A1g + Eg + 4T2g, seen in Raman spectra alone; 7T1u, seen in infrared spectra alone; and 3A2u + 3Eu + 2T1g + 4T2u, seen in neither.", "Only a few kinds of bond are examined in naming a mode's motion, so it may also stretch others.", "The lines are at their harmonic, transverse frequencies. Stability away from Γ wasn't calculated. Intensities are areas, averaged over directions and for a mole of the formula as it's written. A relative one has the largest as 100, and is null where symmetry forbids the line. Only the main shares of the kinetic energy are given.", "The values leave out spin–orbit coupling.", "The remaining notes are on the crystal's structure and ground state.", "The gap of a halide in r²SCAN is typically 25 to 35% too narrow, by our tests.", "With spin–orbit coupling a gap in r²SCAN is usually too narrow, so it needn't be nearer the real one than the gap without."], "values": {"infrared_active_lines": 7, "strongest_line_cm-1": 281, "its_intensity_km_per_mol": 1057, "total_intensity_km_per_mol": 2777, "highest_polar_longitudinal_frequency_cm-1": 473, "lines": [{"frequency_cm-1": 58, "symmetry": "T2u", "relative_intensity": null, "raman_active": false, "kinetic_energy": "Hg 97%"}, {"frequency_cm-1": 72, "symmetry": "T1u", "relative_intensity": 4, "raman_active": false, "kinetic_energy": "Hg 46%, Zn 39%"}, {"frequency_cm-1": 73, "symmetry": "Eu", "relative_intensity": null, "raman_active": false, "kinetic_energy": "Hg 81%"}, {"frequency_cm-1": 90, "symmetry": "T1u", "relative_intensity": 1, "raman_active": false, "kinetic_energy": "Hg 78%, Zn 15%"}, {"frequency_cm-1": 128, "symmetry": "T2u", "relative_intensity": null, "raman_active": false, "kinetic_energy": "Zn 77%, F 21%"}, {"frequency_cm-1": 137, "symmetry": "T1g", "relative_intensity": null, "raman_active": false, "kinetic_energy": "F 100%"}, {"frequency_cm-1": 150, "symmetry": "Eu", "relative_intensity": null, "raman_active": false, "kinetic_energy": "F 60%, Zn 22%, Hg 18%"}, {"frequency_cm-1": 154, "symmetry": "A2u", "relative_intensity": null, "raman_active": false, "kinetic_energy": "Hg 100%"}, {"frequency_cm-1": 161, "symmetry": "T1u", "relative_intensity": 80, "raman_active": false, "kinetic_energy": "F 56%, Zn 38%"}, {"frequency_cm-1": 182, "symmetry": "T2g", "relative_intensity": null, "raman_active": true, "kinetic_energy": "F 98%"}, {"frequency_cm-1": 186, "symmetry": "Eg", "relative_intensity": null, "raman_active": true, "kinetic_energy": "F 100%"}, {"frequency_cm-1": 197, "symmetry": "T2u", "relative_intensity": null, "raman_active": false, "kinetic_energy": "F 89%"}, {"frequency_cm-1": 200, "symmetry": "T2g", "relative_intensity": null, "raman_active": true, "kinetic_energy": "F 71%, O 29%"}, {"frequency_cm-1": 205, "symmetry": "T1u", "relative_intensity": 0, "raman_active": false, "kinetic_energy": "F 87%"}, {"frequency_cm-1": 236, "symmetry": "A2u", "relative_intensity": null, "raman_active": false, "kinetic_energy": "Zn 98%"}, {"frequency_cm-1": 281, "symmetry": "T1u", "relative_intensity": 100, "raman_active": false, "kinetic_energy": "Zn 65%, F 30%", "motion": "stretches Zn–F"}, {"frequency_cm-1": 295, "symmetry": "A2u", "relative_intensity": null, "raman_active": false, "kinetic_energy": "F 98%"}, {"frequency_cm-1": 297, "symmetry": "Eu", "relative_intensity": null, "raman_active": false, "kinetic_energy": "Zn 67%, F 32%", "motion": "stretches Zn–F"}, {"frequency_cm-1": 324, "symmetry": "T1g", "relative_intensity": null, "raman_active": false, "kinetic_energy": "F 100%", "motion": "stretches Zn–F"}, {"frequency_cm-1": 336, "symmetry": "A1g", "relative_intensity": null, "raman_active": true, "kinetic_energy": "F 100%"}, {"frequency_cm-1": 367, "symmetry": "T2g", "relative_intensity": null, "raman_active": true, "kinetic_energy": "O 70%, F 30%"}, {"frequency_cm-1": 397, "symmetry": "T1u", "relative_intensity": 5, "raman_active": false, "kinetic_energy": "O 78%"}, {"frequency_cm-1": 420, "symmetry": "T1u", "relative_intensity": 73, "raman_active": false, "kinetic_energy": "F 76%", "motion": "stretches Zn–F"}, {"frequency_cm-1": 469, "symmetry": "T2u", "relative_intensity": null, "raman_active": false, "kinetic_energy": "F 89%", "motion": "stretches Zn–F"}, {"frequency_cm-1": 501, "symmetry": "T2g", "relative_intensity": null, "raman_active": true, "kinetic_energy": "F 100%", "motion": "stretches Zn–F"}]}, "structure": {"origin_choice": 2, "cell": {"a": 10.426}, "sites": [["Hg", "16c", 0, 0, 0], ["Zn", "16d", 0.5, 0.5, 0.5], ["O", "8a", 0.125, 0.125, 0.125], ["F", "48f", 0.4246, 0.125, 0.125]], "relaxed_in": "r²SCAN", "starting_structure": "a measured one from the Crystallography Open Database"}, "ground_state": {"method": "r²SCAN", "program": "dft", "energy_above_hull_meV_per_atom": 0, "magnetic_order": "none"}, "notes_on_the_results": {"notes": ["The Born charges, as means over directions and each element's atoms, are 2.40 for Hg, 2.35 for Zn, −1.73 for O and −1.29 for F. A line's dipole needn't follow from the mean Born charges, since their principal values run from 2.01 to 3.16 for Hg. A flat surface's strongest phonon polariton, at which the permittivity is −1, lies at 458 cm⁻¹, and most of its motion is that of lines of higher frequency than the one at 281 cm⁻¹."]}, "run_times": {"this_property": ["r²SCAN DFPT Γ-point phonons, permittivity and Born charges with their ground state (22 atoms, 5×5×5 k-mesh, further k-points of its own for the field's response): 91 s on 16 vCPUs (AMD EPYC)."]}}